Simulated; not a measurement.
{"formula": "BaFe2(P2O7)F2", "space_group": "Pmmn", "property": "band gap and magnetic moments under pressure", "method": {"name": "r²SCAN+U (U = 2.5 eV on Fe), from cells of slightly less and more volume with the shape and atoms relaxed, at 0 K", "program": "dft", "known_error": "In our tests of r²SCAN on nine mostly stiff crystals without moments, the gap's dE/d ln V was on average 1.0 eV from the measured one and its dE/dP 7 meV per GPa, though a soft crystal's error per GPa can be many times that, and those tests say nothing of a magnet's slopes."}, "notes": ["The remaining notes are on the crystal's structure and ground state.", "In our tests on oxides, the gap in r²SCAN with a U missed measured ones by 0.5 eV on average, and was about as often too wide as too narrow.", "r²SCAN+U can choose the wrong magnetic order, or give one to a crystal that really has none."], "caution": "Some of these results are doubtful; see the notes after them.", "values": {"gap_slope_with_pressure_meV_per_GPa": 1.8, "gap_slope_with_log_volume_eV": -0.15, "least_direct_gap_slope_with_log_volume_eV": -0.16, "log_moment_slope_with_log_volume": 0.0, "hydrostatic_bulk_modulus_GPa": 82.1}, "structure": {"origin_choice": 2, "cell": {"a": 6.888, "b": 11.848, "c": 4.595}, "sites": [["Ba", "2a", 0.25, 0.25, 0.3913], ["Fe", "4c", 0, 0, 0], ["P", "4e", 0.25, 0.6257, 0.5134], ["O", "2b", 0.25, 0.75, 0.3702], ["O", "4e", 0.25, 0.5476, 0.2521], ["O", "8g", 0.0657, 0.6167, 0.6925], ["F", "4e", 0.25, 0.1135, 0.8688]], "relaxed_in": "r²SCAN+U (U = 2.5 eV on Fe)", "starting_structure": "a measured one from the Crystallography Open Database"}, "ground_state": {"method": "r²SCAN+U", "program": "dft", "energy_above_hull_meV_per_atom": 0, "band_gap_eV": 3.49, "magnetic_order": "antiferromagnetic"}, "notes_on_the_results": {"notes": ["With 2% less and more volume (steps of 0.02 in ln V), and the shape and atoms relaxed, in the same magnetic order, the pressure changes by +1.70 and −1.58 GPa, which is a bulk modulus of 82.1 GPa. Each 1% of volume changes a by 0.10%, b by 0.39% and c by 0.50%.", "The r²SCAN+U gap changes by +2 meV when squeezed and by −4 meV when stretched, so dE/d ln V is −0.15 eV and dE/dP is 1.8 meV per GPa.", "The gap stays direct, so the least direct gap has nearly the same slope.", "The integral of the spin density's size, which is 0.57 μB per atom, changes by 0.00% when squeezed and by 0.00% when stretched, so d ln m/d ln V is 0.00.", "A slope of under 1 eV in the volume is within the method's error, so even its sign is unsure."]}, "run_times": {"this_property": ["r²SCAN+U relaxation in a fixed cell, 6 runs (56 atoms, 48 k-points, spin-polarised): from 66 s (4 steps) to 2.0 min (6 steps) on 16 vCPUs (AMD EPYC), summing to 9.4 min.", "r²SCAN+U single point with band energies, 3 runs (56 atoms, 48 k-points, spin-polarised): from 67 s (bands at 33 k-points) to 86 s (bands at 34 k-points) on 16 vCPUs (AMD EPYC), summing to 3.9 min.", "Together these used 3.6 vCPU-hours."]}}